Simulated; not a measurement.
{"property": "XPS core-level shifts at a defect", "host": "zircon, ZrSiO₄", "formula": "ZrSiO4", "space_group": "I4_1/amd", "defect": "F on a site of O next to a vacancy of O", "symbol": "F_O–v_O(+1)", "charge": 1, "series": ["Core-level shifts of F in zircon, ZrSiO₄", "Core-level shifts of the host's atoms around a guest on a site of O next to a vacancy of O in zircon, ZrSiO₄"], "method": "Every value is calculated by DFT, and not measured, in the plane-wave PAW program VASP 6.6.1. The cell has 180 sites, on a lattice from r²SCAN in our DFT code, with one mean-value k-point, a cutoff of 410 eV and the PAW files F, O, Si_GW and Zr_sv. The start is the lowest state of this charge in an earlier search of many sites, shapes and spins, in r²SCAN and HSE06. Its relaxation is in the meta-GGA r²SCAN, as a closed shell. That state's bonds, charges and core levels are used to choose at most three atoms, within 5.5 Å of the defect. On that structure, r²SCAN, the screened hybrid HSE06 and the GGA PBEsol give each one's binding energy as the difference of two total energies (ΔSCF), without and with a whole core hole. Its electron leaves the cell, the valence electrons relax, and the atoms and the other core electrons are held. The hole has no spin, and there is no spin–orbit coupling. Such an energy holds a constant of the PAW file, so only its shift is given, from a reference in the same supercell. Our own code aligns each cell with the perfect one by its far atoms' core levels, and takes out the potential of a charged defect's images, as Kumagai and Oba's point charges (Phys. Rev. B 89, 195205) in the crystal's calculated static permittivity. Bader charges are from critic2, with the smooth valence density summed in the whole density's basins, so they can differ from all-electron ones. The warm-ups start from neutral atoms' density, which in a charged cell draws a harmless warning from VASP's mixer (BRMIX).", "definitions": "A positive shift is to a higher binding energy. It's that between two peaks of one sample, with one Fermi level, in the limit of few defects. A defect that moves the Fermi level also moves all the peaks together, which isn't counted. A charged defect's own potential is counted, with no screening by free carriers or by a nearby defect of the other sign. The initial-state part is from the Kohn–Sham core level in the ground state, and the screening part is the rest, which is negative where the electrons screen the hole better than at the reference. The final state is the one that an SCF with a closed shell reached, and there are no satellites, widths or intensities. Few atoms lie beside a dilute defect, so a shift doesn't show that its peak could be seen. A small v is a vacancy.", "lab_check": "This method missed its lab check, whose mark was a mean miss of 25%. On 36 shifts of a host's atom with one or two known bonds changed, r²SCAN's mean miss was 0.63 eV, or 56% of the measured shifts' mean size (59% in HSE06 and 52% in PBEsol). Of the 34 that were measured at 0.3 eV or more, it gave 33 the right sign and 1 almost no shift, but it gave the smaller shift of Si–H in silicon the wrong sign. All are lines of O, C, Si, Ge or As, so no metal's line was checked, and none was measured at a lone defect in a bulk crystal. They are of the same bond at a surface, at an interface or in a film, where its strain, screening and charge differ. Our shift was too large in 13 of the 14 where our defect was charged (mostly O–H), and too small in 15 of the 22 where it was neutral. On 6 shifts between two forms of a guest, mostly in heavily doped or implanted samples, r²SCAN's mean miss was 2.55 eV (89%), with every sign right. Most of that miss is from two shifts in SiO₂ between forms of opposite charge, which it made about 2.5 times too large.", "known_error": "In our tests in r²SCAN, a cell about twice as large moved 35 shifts at 16 charged defects by a mean 0.02 eV (1.5% of their mean size) and at most 0.08, and 12 shifts at 6 neutral ones by a mean 0.04 eV (6%) and at most 0.15, at a deep defect in silicon. A cutoff of 600 eV with harder PAW files for the light elements moved 20 shifts by a mean 0.01 eV (0.7%). Like atoms' core levels in the perfect cells differ by up to 0.04 eV, and mostly by under 0.01, so a shift of under 0.1 eV means little. Searching 61 defects again, with three times the random moves, found a lower state at 7 of their 183 stable charges (4%).", "notes": ["In our tests on a few gas molecules, the frozen core of this PAW file for Si made Si 2p shifts about 10% larger than all-electron ΔSCF's in PySCF with bonds to F or Cl, and about 20% with bonds to O."], "lines": [{"line": "F 1s", "atom": "F1", "which": "the defect's own F", "neighbours_in_r²SCAN": "1 Si at 1.78 Å and 2 Zr at 2.28 to 2.48 Å", "Bader_charge_in_r²SCAN_e": -0.87, "against": "the line of F_O(+1) in the same crystal", "shift_eV": {"r²SCAN": -1.11, "HSE06": -1.15, "PBEsol": -1.06}, "agreement_between_methods": "The three methods agree on the sign. They span 0.09 eV, or 8% of their mean size.", "parts_in_r²SCAN_eV": {"initial_state": -0.7, "screening": -0.41}, "alignment_and_images_included_in_r²SCAN_eV": -0.04, "reference_sites_in_r²SCAN": [{"neighbours": "1 Si at 1.68 Å and 2 Zr at 2.31 to 2.53 Å", "Bader_charge_e": -0.87}]}, {"line": "Si 2p", "atom": "Si2", "which": "the Si whose bonds the defect changes most, or one of several such, which is on or near a site of its own, 1.3 Å from the nearest part of the defect", "neighbours_in_r²SCAN": "2 O at 1.64 to 1.65 Å and 1 F at 1.78 Å", "Bader_charge_in_r²SCAN_e": 1.85, "against": "the line of Si in the perfect crystal", "shift_eV": {"r²SCAN": -0.12, "HSE06": -0.04, "PBEsol": 0.01}, "agreement_between_methods": "The three methods don't settle the sign, as at least one is within 0.1 eV of zero. They span 0.13 eV.", "parts_in_r²SCAN_eV": {"initial_state": 0.42, "screening": -0.54}, "alignment_and_images_included_in_r²SCAN_eV": 0.22, "reference_sites_in_r²SCAN": [{"neighbours": "4 O at 1.62 Å", "Bader_charge_e": 3.19}]}, {"line": "O 1s", "atom": "O8", "which": "of the O at and around the defect, the one with the largest initial-state shift, which is on or near a site of its own, 2.4 Å from the nearest part of the defect", "neighbours_in_r²SCAN": "1 Si at 1.65 Å and 2 Zr at 2.14 to 2.25 Å", "Bader_charge_in_r²SCAN_e": -1.49, "against": "the line of O in the perfect crystal", "shift_eV": {"r²SCAN": 0.42, "HSE06": 0.43, "PBEsol": 0.4}, "agreement_between_methods": "The three methods agree on the sign. They span 0.03 eV, or 7% of their mean size.", "parts_in_r²SCAN_eV": {"initial_state": 0.51, "screening": -0.09}, "alignment_and_images_included_in_r²SCAN_eV": 0.2, "reference_sites_in_r²SCAN": [{"neighbours": "1 Si at 1.62 Å and 2 Zr at 2.13 to 2.28 Å", "Bader_charge_e": -1.48}]}], "structure_in_r²SCAN": {"shape": "One F lies on a 3-fold site of O, with 1 Si at 1.78 Å and 2 Zr at 2.28 to 2.48 Å. A 3-fold site of O is empty, 2.61 Å from the F.", "largest_force_eV_per_Å": 0.03, "triplet_above_the_closed_shell_at_this_structure_and_k_point_eV": 3.49, "nearest_and_most_shifted_atoms": {"columns": "atom, x, y and z (Å from the defect's middle), Bader charge (e), and initial-state shift (eV; F 1s, O 1s, Si 2p and Zr 3d) from its own site in the perfect crystal, or for one of the defect's own atoms from its reference", "rows": ["F1 0.607 0.582 0.999 -0.87 -0.70", "Si2 -0.763 0.387 -0.122 +1.85 +0.42", "Zr3 -0.613 -2.706 -1.401 +2.67 +0.41", "Zr4 2.814 0.636 1.561 +2.75 +0.49", "Zr5 -0.608 0.680 -2.975 +2.69 +0.16", "O6 -0.636 1.763 -1.014 -1.50 +0.31", "O7 -1.785 0.593 1.156 -1.48 +0.33", "O8 -0.608 -1.437 -3.258 -1.49 +0.51", "Zr9 -0.669 0.633 3.120 +2.76 +0.42", "O10 1.471 0.637 3.415 -1.49 +0.37", "O11 2.714 -0.577 -0.335 -1.48 +0.32", "O12 2.703 1.844 -0.335 -1.48 +0.31", "O13 1.464 0.609 -2.480 -1.49 +0.30", "O14 0.605 -2.640 0.488 -1.49 +0.38", "O15 -1.822 -2.654 0.496 -1.49 +0.36", "O16 -2.692 0.612 -2.499 -1.49 +0.30", "O17 -2.717 0.638 3.507 -1.47 +0.37", "O18 4.830 0.638 1.153 -1.46 +0.48"]}, "references": {"F_O(+1)": "One F lies on a 3-fold site of O, with 1 Si at 1.68 Å and 2 Zr at 2.31 to 2.53 Å."}, "primitive_cell_Å": ["3.3114 3.3114 2.9940", "-3.3114 -3.3114 2.9940", "3.3114 -3.3114 -2.9940"], "supercell_matrix": [[-3, -2, -2], [2, 0, -1], [0, -1, 2]], "nearest_image_Å": 13.8}, "run_times": ["r²SCAN relaxation in VASP, with core levels and a triplet's single point, 2 runs (179 to 180 atoms): 1,241 to 1,967 s each on 16 vCPUs (AMD EPYC, Intel Xeon).", "r²SCAN relaxation of the perfect cell in VASP, with core levels (180 atoms): 726 s on 16 vCPUs (AMD EPYC).", "r²SCAN single point in VASP, and its Bader charges in critic2, 3 runs (179 to 180 atoms): 317 to 553 s each on 16 vCPUs (AMD EPYC, Intel Xeon).", "r²SCAN single points without a core hole and with each, in VASP, from a semilocal warm-up, 4 runs (179 to 180 atoms): 454 to 1,365 s each on 16 vCPUs (AMD EPYC).", "HSE06 single point without a core hole, in VASP, from a semilocal warm-up, 3 runs (179 to 180 atoms): 1,585 to 1,736 s each on 16 vCPUs (AMD EPYC, Intel Xeon).", "HSE06 single point with a core hole, in VASP, from a semilocal warm-up, 6 runs (179 to 180 atoms): 1,510 to 2,242 s each on 16 vCPUs (AMD EPYC, Intel Xeon).", "PBEsol single points without a core hole and with each, in VASP, from a semilocal warm-up, 4 runs (179 to 180 atoms): 409 to 540 s each on 16 vCPUs (AMD EPYC, Intel Xeon).", "PBEsol single point without a core hole, in VASP, from a semilocal warm-up (180 atoms): 254 s on 16 vCPUs (AMD EPYC)."]}